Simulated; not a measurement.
{"fragment": "PF3", "formula": "PF3", "covered_by": "CO*, 4 in the cell, or 4.0 a nm²", "face": "Rh(111)", "about": "Part of a network of reactions for the thermal atomic layer deposition of Rh on itself. The slab was cut from the crystal at rev-vdW-DF2's lattice (a = 3.811 Å), and is 6.6 Å thick, with its lowest 50% of atoms held. In rev-vdW-DF2's tests of this slab with Cl, CO and an adatom, a finer k-mesh than the energies' moved an energy of adsorption by up to 0.01 eV (0.6%), a wider cell (where the site was the same) by 0.04 eV (2.1%), and more held layers by 0.06 eV (3.0%), where the percentages are of those energies' mean size. The clean slab has no moment in rev-vdW-DF2, but r²SCAN+rVV10 has a magnetic state that is 3 meV an atom lower, which isn't used.", "method": "Plane-wave PAW DFT in our DFT code. rev-vdW-DF2 made the structures and vibrations, from starts that learned potentials proposed, and r²SCAN+rVV10, optB88-vdW and RPBE are single points on those structures. optB88-vdW is close kin to rev-vdW-DF2, so their agreement shows little. RPBE has no dispersion, so it binds large fragments too weakly, to the slab and to each other. A star marks what is adsorbed. Energies are electronic, with no zero-point energy unless they say so. PET-MAD ran with D3 dispersion. The slab is Rh64, with its lowest 32 atoms held, in a cell of 1.01 nm² by 22.5 Å, with a dipole correction. Its k-mesh is 2×2 shifted for structures and 3×3 shifted for energies, which are extrapolated from a Gaussian smearing of 0.2 eV. Each energy had a search for lower electronic states. rev-vdW-DF2's also tested for a magnet, and the other methods have spin only where it found one. In a bond or a structure the slab's atoms are marked (s) and the layer's (l), and z is from the slab's highest atom under the layer alone. Atoms count as bonded within 1.22 times the sum of their covalent radii plus 0.1 Å, and hollows of different stacking aren't told apart. Wavenumbers are with the slab held still, so by the reduced mass the stretch of a bond to one of its atoms is too low, by up to about half where that atom is much the lighter. The layer is held still too, so the stretch of a heavy atom's bond to one of its light atoms can be several times too low. The layer's copies are spectators, and whatever the equation names is added to them. Every structure has that same count, which stay whole on the slab but are arranged anew, and its energy is taken against the layer alone, as its own search arranged it, which needn't be the lowest way. What is added can squeeze the spectators into the rest of a small cell, which can cost more than on a wide face at this coverage. Only a metal atom that is added, bare or in a complex, may bond to spectators, and not if one of its ligands is their like. Any other bond to one counts as another species, and so as another step. Whether such a layer would form, or last at a process's temperature, isn't tested here.", "the_layer_alone_in_rev-vdW-DF2": {"copies_by_their_bonds": {"C to 3 Rh": 4}}, "known_errors": ["Against 9 binding energies of H, O and small molecules on Ru, Rh and Ir, derived from measurements, the mean absolute error was 0.33 eV (29% of the mean size) in rev-vdW-DF2, 0.49 (43%) in r²SCAN+rVV10, 0.33 (29%) in optB88-vdW and 0.29 (25%) in RPBE. In rev-vdW-DF2, all of them were too strong. RPBE's error is mostly that of NH₃ and two alkanes, which it binds too weakly or not at all. In rev-vdW-DF2, 7 differences between them of over 0.2 eV (0.61 on average) were 25% off, and 100% had the right sign. So rev-vdW-DF2 missed our pass mark (0.2 eV and 25%, with differences under 50% off and 85% right in sign). Trends between faces are barely tested. No measured case had a halogen, a precursor or a large ligand, or was on Mo or a compound.", "That check is of clean faces. Among spectators only two values were checked, water's binding among O on Ru and CO's barrier to burning among O on Rh (with 0.44 of a layer, against the measured 0.5), and the mean absolute error was 0.18 eV (20% of the mean size) in rev-vdW-DF2, 0.33 (37%) in r²SCAN+rVV10, 0.18 (21%) in optB88-vdW and 0.27 (30%) in RPBE. These are too few for a pass.", "A lower arrangement may exist. A fragment that is no step's reactant has seldom had such a start.", "Of 161 random states and tops on covered faces, a search twice as long from another seed found one lower by over 0.1 eV for 29 (18%), by 1.12 eV at most, and only a higher one for 25. It found one for 1 of the 2 that had none.", "In 14 random cases with no spin in the narrower cells, VASP's r²SCAN+rVV10 gave the saddles' heights over their two ends within 0.008 eV of this program's on average (1.0% of their mean size), and 0.04 eV at worst."], "search": "The learned potential PET-MAD relaxed 56 starts, and then 32 changes to the lowest. Some were set aside, as it broke up (1 start). Another learned potential relaxed the lowest again. DFT relaxed 5 of the proposed structures.", "reaction": "PF3(g) → PF3*", "its_energy_eV": {"covered": {"rev-vdW-DF2": -1.76, "r²SCAN+rVV10": -2.26, "optB88-vdW": -1.83, "RPBE": -1.11, "range": "1.15 eV, 66% of their mean size (0.50 eV without RPBE)", "signs": "agree"}, "clean": {"rev-vdW-DF2": -1.81, "r²SCAN+rVV10": -2.28, "optB88-vdW": -1.81, "RPBE": -1.2}}, "rise_from_the_clean_face_eV": {"rev-vdW-DF2": 0.06, "r²SCAN+rVV10": 0.02, "optB88-vdW": -0.02, "RPBE": 0.09, "range": "0.11 eV, of values near zero (0.08 eV without RPBE)", "signs": "too near zero to tell"}, "in_rev-vdW-DF2": {"bonded": "P to 1 Rh", "bonded_on_the_clean_face": "P to 1 Rh", "bonds_to_the_slab_Å": {"P2–Rh(s)": [2.15]}, "own_bonds_Å": {"F1–P2": 1.57, "P2–F3": 1.57, "P2–F4": 1.57}, "bader_charge_e": 0.14, "bader_charges_e": {"F1": -0.79, "P2": 2.51, "F3": -0.79, "F4": -0.79}, "work_function_eV": {"the_layer_alone": 6.57, "with_it": 6.31}, "wavenumbers_cm-1": "33 38 40 183 184 204 347 348 492 823 839 847", "to_the_nearest_spectators_Å": ["F1–O(l) 3.42", "F3–O(l) 3.43", "F4–O(l) 3.53"], "structure_Å": "F1 0.00 0.00 3.00; P2 -0.67 -1.20 2.24; F3 0.03 -2.38 3.01; F4 -2.04 -1.21 3.01; Rh(s) -0.67 -1.20 0.09; O(l) 3.36 -0.44 2.54; O(l) -2.03 -5.09 2.54; O(l) -4.48 1.34 3.08"}, "run_times": ["a search for a fragment's layers with the learned potential PET-MAD (104 atoms): 1,546 s on 16 vCPUs (AMD EPYC).", "anneals by molecular dynamics, and relaxations with a learned potential, and not DFT (72 atoms): 79 s on one shared H100.", "relaxations with a learned potential, and not DFT, 2 runs (72 to 76 atoms): 1 to 3 s each on one shared H100.", "rev-vdW-DF2 relaxation of a slab in our DFT code, 9 runs (72 to 76 atoms): 45 to 141 s each on 16 vCPUs (AMD EPYC, Intel Xeon).", "rev-vdW-DF2 single point on a slab in our DFT code, with a search for lower electronic states, 4 runs (72 to 76 atoms): 38 to 881 s each on 16 vCPUs (AMD EPYC, Intel Xeon).", "a search for a fragment's poses with the learned potential PET-MAD (68 atoms): 585 s on 16 vCPUs (AMD EPYC).", "a search for a fragment's poses among spectators with the learned potential PET-MAD (76 atoms): 271 s on 16 vCPUs (Intel Xeon).", "r²SCAN+rVV10 single point on a slab in our DFT code, with a search for lower electronic states, 2 runs (72 to 76 atoms): 265 to 355 s each on 16 vCPUs (Intel Xeon).", "optB88-vdW single point on a slab in our DFT code, with a search for lower electronic states, 2 runs (72 to 76 atoms): 55 to 73 s each on 16 vCPUs (AMD EPYC, Intel Xeon).", "RPBE single point on a slab in our DFT code, with a search for lower electronic states, 2 runs (72 to 76 atoms): 69 to 74 s each on 16 vCPUs (AMD EPYC, Intel Xeon).", "rev-vdW-DF2 force constants of an adsorbate by finite differences in our DFT code (76 atoms): 296 s on 16 vCPUs (AMD EPYC)."]}